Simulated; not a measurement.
{"formula": "TeO3", "space_group": "R-3c", "property": "point defect", "of": {"defect": "N on O's site"}, "method": {"name": "HSE06 supercell at one k-point, with the atoms held where r²SCAN left them after a search in PBEsol, and corrected for its size", "program": "VASP 6.6.1, with our DFT code for the band gap and the permittivities, and pydefect 0.10.1 for the correction", "known_error": "Only two deep acceptors' levels were checked, which were 0.06 and 0.13 eV deeper than measured."}, "notes": ["Charges from +3 to −1 were calculated, in a supercell of 64 atoms whose images lie 9.9 Å apart. There, at one mean-value k-point, away from Γ, VASP relaxed 13 defect structures with PBEsol, and then, with r²SCAN, the best at each charge that the defect held. A relaxation stops, often at its first step in the second functional, once it is predicted to gain under 4 meV more in the first or 8 meV in the second, and that gain is counted. One that runs out of steps may have up to 50 meV left. The size correction (after Kumagai and Oba) uses a static permittivity of 11.6 to 14.7 by axis.", "Only the nearest neighbours are listed, so longer bonds may be left out.", "The remaining notes are on the crystal's structure and ground state.", "The gap in r²SCAN is typically 20 to 30% too narrow, by our tests."], "caution": "Some of these results are doubtful; see the notes after them.", "values": {"host_band_gap_eV": 2.93, "stable_charges": null, "transition_levels": [{"charges": "+3/+2", "above_valence_band_eV": 1.04, "below_conduction_band_eV": 1.89}, {"charges": "+2/0", "above_valence_band_eV": null, "below_conduction_band_eV": null}, {"charges": "0/-1", "above_valence_band_eV": 2.77, "below_conduction_band_eV": 0.16}]}, "structure": {"cell": {"a": 4.945, "c": 13.079}, "sites": [["Te", "6b", 0, 0, 0], ["O", "18e", 0.3644, 0, 0.25]], "relaxed_in": "r²SCAN", "starting_structure": "a measured one from the Crystallography Open Database"}, "ground_state": {"method": "r²SCAN", "program": "our DFT code", "energy_above_hull_meV_per_atom": 0, "magnetic_order": "none"}, "notes_on_the_results": {"notes": ["VASP then ran HSE06 on five of the defect's structures and on the perfect cell, with the atoms held. Those are the states that were stable in r²SCAN or might become so, and the hybrid hasn't tested any other charge. The valence-band top is the perfect cell's highest level, moved by r²SCAN's step from its k-point to the true top, and the gap of 2.9 eV is HSE06's by our DFT code. These values leave out spin–orbit coupling, which hardly changes the ground state's gap.", "The study in r²SCAN has these doubts. The closed shell at a charge of +1 came out unstable beside a stable open one, from whose structure it wasn't started. So a lower form or spin of it may have been missed, and its energy and levels aren't settled. That charge may be the lowest in mid-gap, so the energy there isn't settled. The hybrid ran only on its structures, so a level beside a charge of +1 isn't settled here either.", "As the Fermi level rises through the gap, the defect's charge seems to go from +3 to +2, then 0, then −1. (+3/+2) lies 1.04 eV above the valence-band top and 1.89 eV below the conduction-band bottom. (+2/0) isn't settled, and came out 1.65 eV above the valence-band top and 1.28 eV below the conduction-band bottom. It takes more than one electron at once (negative U), and there the charge +1 lies 0.52 eV higher. (0/−1) lies 2.77 eV above the valence-band top and 0.16 eV below the conduction-band bottom.", "Counting from the valence-band top, the study from r²SCAN's energies, in the same gap, has (+3/+2) at 1.08 eV; (+2/0) at 1.66 eV; (0/−1) at 2.85 eV. Not all of that study's levels are settled.", "At a charge of −1, it has 2 Te at 1.90 Å, where O had 2 Te at 1.92 Å. At a charge of 0, with one unpaired electron and 84% of the atoms' spin on one N, it has 2 Te at 2.02 Å, where O had 2 Te at 1.92 Å. At a charge of +2, with one unpaired electron and 89% of the atoms' spin on one N and one O, it has 1 O at 1.32 Å, where O had 2 Te at 1.92 Å, and lies 0.7 Å off the site, and one O atom has moved 0.9 Å towards the defect's site. At a charge of +3, it has 1 O at 1.21 Å, where O had 2 Te at 1.92 Å, and lies 0.6 Å off the site, and one O atom has moved 1.1 Å towards the defect's site.", "At a charge of +3, HSE06 leaves a force of 2.1 eV/Å, net of any in the perfect cell, on an atom, so that state might gain up to some tenths of an eV by relaxing.", "HSE06 often makes so wide a gap too narrow, by a few tenths of an eV or, in the widest, by over 2 eV, so levels may lie further from one edge or both than is given, and one just inside the true gap may be missed."]}, "run_times": {"this_property": ["Our DFT code, r²SCAN single point (8 atoms, 100 k-points): 5 s on 4 vCPUs (AMD EPYC).", "Our DFT code, HSE06 single point with band energies (8 atoms, 100 k-points, bands at 2 k-points): 22 s on 16 vCPUs (AMD EPYC).", "Our DFT code, r²SCAN single point with band energies (8 atoms, 6×6×6 k-mesh, bands at 4 k-points): 5 s on 4 vCPUs (AMD EPYC).", "Our DFT code, r²SCAN DFPT Γ-point phonons, permittivity and Born charges with their ground state (8 atoms, 196 k-points, 196-point k-mesh for the density and further k-points of its own for the field's response): 22 s on 16 vCPUs (AMD EPYC).", "pydefect, finite-size charge corrections, 18 runs: 2 to 3 s each on 4 vCPUs (AMD EPYC), summing to 43 s.", "Its runs, timed or not, include those on the perfect crystal, and the semilocal search for the defect's structures."]}}